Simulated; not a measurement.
{"formula": "Rb2LiRuF6", "space_group": "Fm-3m", "property": "band gap", "method": {"name": "HSE06, without phonons or spin–orbit coupling", "program": "dft", "known_error": "In our one test on a magnet of a 4d or 5d metal HSE06's gap was about 2 eV wider than the measured one, and in 44 magnetic insulators of 3d metals it missed by 0.7 eV on average."}, "notes": ["Whether the gap is direct is judged in the zone of the magnetic cell, which is twice as large as the crystal's primitive cell and folds its bands.", "Excitations within a partly filled d shell can absorb light far below this gap.", "An atomic sphere holds only a third to three quarters of a 4d or 5d ion's spin.", "The remaining notes are on the crystal's structure and ground state.", "r²SCAN can choose the wrong magnetic order, or give one to a crystal that really has none."], "caution": "The crystal's structure or ground state is in some doubt; see the notes after the results.", "values": {"band_gap_eV": 2.66, "gap_type": "indirect, but nearly direct", "least_direct_gap_eV": 2.67, "sizes_of_the_largest_moments_within_atomic_spheres_μB": {"Ru": 0.65}}, "structure": {"cell": {"a": 8.242}, "sites": [["Rb", "8c", 0.25, 0.25, 0.25], ["Li", "4a", 0, 0, 0], ["Ru", "4b", 0.5, 0.5, 0.5], ["F", "24e", 0.2556, 0, 0]], "relaxed_in": "r²SCAN", "starting_structure": "a calculated one from the Materials Project"}, "ground_state": {"method": "r²SCAN", "program": "dft", "energy_above_hull_meV_per_atom": 13, "band_gap_eV": 0.81, "magnetic_order": "antiferromagnetic", "kind_of_order_is_decided_in_this_method": false}, "notes_on_the_results": {"notes": ["The remaining notes are on the crystal's structure and ground state.", "The magnetic order is undecided, since the lowest states are too close to rank with confidence.", "A distortion to a lower symmetry strains the crystal by up to 0.7% and shifts atoms by up to 0.03 Å, which is averaged out in the structure that is given.", "The ground state leaves out spin–orbit coupling, which is strong on Ru, and can change or remove the moments, and with them the order and any gap."]}, "run_times": {"this_property": ["HSE06 single point with band energies (20 atoms, 32 k-points, bands at 2 k-points, spin-polarised): 57 s on 16 vCPUs (Intel Xeon)."]}}